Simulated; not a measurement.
{"formula": "C18H14ClP", "space_group": "P-1", "property": "band gap", "method": {"name": "HSE06, without phonons or spin–orbit coupling, but for the values that name the coupling", "program": "dft", "known_error": "In our tests on crystals of molecules or rare-gas atoms, HSE06's gap was 2 to 4.6 eV narrower than our G₀W₀'s and 3.8 narrower than one measured band gap, though 0.3 above one edge of absorption."}, "notes": ["HSE06's band edges were sought on its k-mesh, at points where the ground state's bands lie at or near their edges, and where its own levels pointed to a narrower gap. So a place that symmetry doesn't fix is usually taken from those bands, and is only rough.", "Coordinates of k are in the reciprocal axes of the conventional cell."], "values": {"band_gap_eV": 4.17, "gap_type": "indirect", "valence_top_at": "zone-boundary point k = (0, 0.5, −0.5)", "conduction_bottom_at": "near k = (0.4, 0.08, 0.17)", "least_direct_gap_eV": 4.2, "least_direct_gap_at": "zone-boundary point k = (0.5, 0, 0)", "band_gap_with_spin_orbit_eV": 4.17}, "structure": {"cell": {"a": 8.298, "b": 10.208, "c": 10.25, "alpha": 111.77, "beta": 99.22, "gamma": 111.54}, "sites": [["C", "2i", 0.0054, 0.0285, 0.2533], ["C", "2i", 0.0191, 0.8006, 0.2665], ["C", "2i", 0.0383, 0.0819, 0.6926], ["C", "2i", 0.1045, 0.0202, 0.1559], ["C", "2i", 0.1157, 0.7917, 0.1663], ["C", "2i", 0.1565, 0.9, 0.1102], ["C", "2i", 0.1765, 0.4958, 0.268], ["C", "2i", 0.1766, 0.6361, 0.3626], ["C", "2i", 0.2121, 0.5206, 0.7971], ["C", "2i", 0.2797, 0.6463, 0.7622], ["C", "2i", 0.3042, 0.5412, 0.9354], ["C", "2i", 0.3362, 0.4788, 0.2852], ["C", "2i", 0.3446, 0.7579, 0.4742], ["C", "2i", 0.4344, 0.7889, 0.8633], ["C", "2i", 0.4603, 0.6842, 0.0366], ["C", "2i", 0.5004, 0.6023, 0.3979], ["C", "2i", 0.4741, 0.1921, -0.0007], ["C", "2i", 0.5055, 0.7436, 0.4926], ["H", "2i", 0.0343, 0.8775, 0.7096], ["H", "2i", 0.0494, 0.3993, 0.1791], ["H", "2i", 0.114, 0.0746, 0.6154], ["H", "2i", 0.1415, 0.1073, 0.1153], ["H", "2i", 0.1612, 0.7012, 0.1333], ["H", "2i", 0.2314, 0.8914, 0.0325], ["H", "2i", 0.2119, 0.6311, 0.6538], ["H", "2i", 0.2553, 0.4454, 0.9647], ["H", "2i", 0.3339, 0.3698, 0.2101], ["H", "2i", 0.3518, 0.0814, 0.9208], ["H", "2i", 0.3678, 0.1582, 0.4199], ["H", "2i", 0.3749, 0.4103, 0.5869], ["H", "2i", 0.4845, 0.8842, 0.8336], ["H", "2i", 0.4699, 0.3021, 0.8566], ["P", "2i", 0.0266, 0.3309, 0.6469], ["Cl", "2i", 0.3569, 0.9368, 0.5965]], "relaxed_in": "r²SCAN+rVV10", "starting_structure": "a measured one from the Crystallography Open Database"}, "ground_state": {"method": "r²SCAN+rVV10", "program": "dft", "energy_above_hull_meV_per_atom": 200, "band_gap_eV": 3.4, "magnetic_order": "none"}, "notes_on_the_results": {"notes": ["Spin–orbit coupling doesn't change the gap in r²SCAN on this structure, and so is taken not to change HSE06's.", "The remaining notes are on the crystal's structure and ground state.", "Its volume ends 8% smaller than in the measured structure from which it began. The calculation leaves out thermal and zero-point expansion."]}, "run_times": {"this_property": ["HSE06 single point with band energies (68 atoms, 8 k-points, bands at 7 k-points): 47 s on 32 vCPUs (Intel Xeon).", "r²SCAN single point, 2 runs (68 atoms): 19 s (64 k-points) and 22 s (18 k-points) on 16 vCPUs.", "r²SCAN single point with band energies, 3 runs (68 atoms, 18 k-points): from 25 s (bands at 15 k-points) to 73 s (bands at 55 k-points) on 16 vCPUs (Intel Xeon), summing to 2.7 min.", "r²SCAN+SOC single point with band energies (68 atoms, 18 k-points, with a search for the band edges over many further k-points): 31 s on 16 vCPUs (Intel Xeon).", "Together these used 88 vCPU-minutes.", "Of these, the runs added for a study of the band edges with spin–orbit coupling (methods run: r²SCAN, r²SCAN+SOC) used 63 vCPU-minutes.", "A calculation may also rest on runs that weren't added for it."]}}